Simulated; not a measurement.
{"formula": "BaInGe", "space_group": "P3m1", "property": "optical response and colour of a metal", "method": {"name": "r²SCAN", "program": "dft", "known_error": "In our tests on 21 metals, its reflectance near 633 nm missed the measured one by 4 percentage points in the median, but by 19 to 28 in copper, TiN and AuAl₂, and in an earlier test by 38 in VN."}, "notes": ["The spectrum is that of independent particles, without local fields or spin–orbit coupling. The free electrons' damping isn't calculated, but taken as 0.1 eV. The transitions between bands are smeared by 0.1 eV, and their lifetimes, which would smooth peaks and dips, are left out.", "A reflectance is a flat surface's at normal incidence, and the colour is that of its mirror reflection in daylight. They and ε are means over polarisations. The film is free-standing and has that mean ε, and the sunlight is AM1.5G. The sphere is far smaller than the wavelength, and a value for a range is a mean over photon energy. The dip is the lowest clear local minimum from 390 to 750 nm, and its place is only rough.", "The lowest plasmon is taken as the first energy at which ε₁ rises through zero with an ε₂ under 2, or under 5 if that zero is sharp. The strongest peak of energy loss can lie far higher. Over 8 eV ε₁ often grazes zero, so the plasmon can be many eV wide, and another zero could have counted. Its energy hasn't been tested against measurement."], "caution": "The crystal's structure or ground state is in some doubt; see the notes after the results.", "structure": {"cell": {"a": 4.583, "c": 5.236}, "sites": [["Ba", "1a", 0, 0, 0], ["In", "1b", "1/3", "2/3", 0.4586], ["Ge", "1c", "2/3", "1/3", 0.578]], "relaxed_in": "r²SCAN", "starting_structure": "a calculated one from the Materials Project"}, "values": {"unscreened_plasma_energy_of_free_electrons_eV": 3.37, "least_unscreened_plasma_energy_over_polarisations_eV": 3.3, "polarisation_of_plasmon_and_onset": "none, as they are those of the mean ε", "lowest_plasmon_eV": 10.67, "interband_onset_eV": 0.5, "reflectance_percent": {"450 nm": 42, "550 nm": 39, "633 nm": 45, "650 nm": 45}, "permittivity_at_633_nm": {"ε1": 6.0, "ε2": 17}, "dip_in_reflectance": {"wavelength_nm": 520, "reflectance_percent": 38}, "interband_ε2": {"0.5 eV": 0.96, "0.75 eV": 5.0, "1 eV": 6.8, "1.25 eV": 6.1, "1.5 eV": 12, "2 eV": 16, "3 eV": 13, "5 eV": 7.6}, "colour_CIELAB": {"L*": 70, "a*": 6, "b*": -1, "C*": 6}, "sunlight_absorbed_by_an_opaque_piece_percent": 58, "daylight_through_a_10_nm_film_percent": 33, "width_of_hyperbolic_range_eV": 0.0, "absorption_of_a_small_sphere_in_water_um2_per_um3": {"400 to 700 nm": 13, "700 to 1350 nm": 5.4}, "mean_interband_ε2_from_800_to_2500_nm": 6.4}, "ground_state": {"method": "r²SCAN", "program": "dft", "energy_above_hull_meV_per_atom": 31, "magnetic_order": "none"}, "notes_on_the_results": {"notes": ["The free electrons' plasma energy is 3.37 eV (3.4 across c and 3.3 along c). The mean ε₁ first rises through zero at 0.75 eV, but with an ε₂ of 7.7 that is too damped to count as a plasmon. The lowest zero that is sharp, or has little loss, is the plasmon at 10.67 eV.", "Up to 8 eV, the mean ε₂ of the transitions between bands has a local peak of 17 at 1.9 eV. It first reaches 1 at 0.50 eV. A clear window, in which it stays under 1 just above the plasmon, is looked for only where the plasmon lies under 5 eV.", "At 633 nm, by axis, ε is 6.8 + 21i across c and 4.4 + 9.7i along c. Depending on the polarisation, it reflects 50% across c and 36% along c, a contrast of 14 points.", "Between 0.5 and 5 eV, a small sphere of it in water absorbs with its most prominent peak at 0.99 eV, where its cross-section for each volume is 9.2 μm² per μm³ and ε is −1.1 + 4.5i for the polarisation that absorbs most. By 5 eV that cross-section has risen further, to 74. The sphere's plasmon needs ε₁ near −3.5 and a small ε₂.", "From 3.12 eV to 5.01 eV, ε₁ is negative for one polarisation and positive for another, and that is the widest of several such stretches. But to count as hyperbolic it has to be larger in size than ε₂ in both, and no such range is 0.05 eV wide. Within that stretch it comes nearest at 3.97 eV, where ε is −4.8 + 10i across c and 5.9 + 12i along c.", "The remaining notes are on the crystal's structure and ground state.", "Another structure of this formula, one built by analogy with a form of BaGaGe, in space group P6_3/mmc, lies 12 meV per atom below the crystal."]}, "run_times": {"this_property": ["r²SCAN single point with independent-particle optics (3 atoms, 900 k-points, 51 bands, k·p interpolation between the k-points): 34 s on 4 vCPUs (AMD EPYC)."]}}